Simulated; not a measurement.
{"formula": "Y2Sc3", "space_group": "I4/mmm", "property": "magnetic ground state among collinear orders", "method": {"name": "r²SCAN", "program": "dft", "known_error": "On metals with no moment on V to Ni or in an f shell in our tests, it told rightly whether a magnet has a net moment or is an antiferromagnet in 4 of 7, gave moments to 7 of 18 that have no magnetic order, and made weak magnets' moments several times too large. Its competing phases and elements may have used any of our builds. Put on one zero, their energies agreed within 0.13 meV per atom in nine of ten, but about one magnetic run in fifty ended in another state."}, "notes": ["The moments are spins alone, and a site's is that within a sphere whose radius is about 0.4 of its atom's shortest bond.", "A label such as Sc2 counts that element's sites, in the structure's order.", "r²SCAN can give a metal moments that are too large, or that the real one lacks, and can choose the wrong order."], "caution": "Some of these results are doubtful; see the notes after them.", "structure": {"cell": {"a": 3.519, "c": 23.17}, "sites": [["Y", "4e", 0, 0, 0.1901], ["Sc", "2a", 0, 0, 0], ["Sc", "4e", 0, 0, 0.4123]], "relaxed_in": "r²SCAN", "starting_structure": "a calculated one from the Alexandria database"}, "values": {"magnetic_order": "antiferromagnetic", "kind_of_order_is_decided_in_this_method": true, "net_moment_μB_per_formula_unit": 0.0, "site_moments_μB": {"Y": [0.36, -0.36], "Sc2": [0.64, -0.64]}, "list_of_orders": [{"order": "spins opposed in none of the Sc2–Y pairs at 3.46 Å and all of the Sc2–Sc2 pairs at 4.39 Å (0.5 μB on only half of the Y)", "energy_meV_per_magnetic_atom": -2.6}, {"order": "parallel spins (0.1 μB on Y and 0.6 μB on Sc)", "energy_meV_per_magnetic_atom": 0}, {"order": "spins opposed in half of the Sc1–Sc2 pairs at 3.29 Å (no moment on Y and 0.3 μB on only 2/3 of the Sc)", "energy_meV_per_magnetic_atom": 4.9}]}, "ground_state": {"method": "r²SCAN", "program": "dft", "energy_above_hull_meV_per_atom": 79}, "notes_on_the_results": {"notes": ["By their coarse meshes of k-points, the list's energies can be several meV off.", "Spins are parallel out to 3.52 Å, and opposed in all of the Y–Y pairs at 3.73 Å and in all of the Sc2–Sc2 pairs at 4.07 Å. The spins form (001) layers 2.4 to 4.1 Å apart, two up and two down.", "This is the lowest state found from 11 collinear starts. The list's distances and energies, per magnetic atom, are from rougher runs with fewer k-points, on the structure relaxed from parallel spins. The order that ends lowest has none of Sc2–Y at 3.46 Å, all of Y–Y at 3.54 Å and all of Sc2–Sc2 at 4.39 Å opposed. With the two compared states relaxed and with the full k-points, this state lies 21 meV per magnetic atom below parallel spins. The list leaves out further states, from +5.5 up. The atoms that count as magnetic here are all of the Y and 2/3 of the Sc.", "This order ends lower than any in the list, after a relaxation that strains the crystal by up to 1.8% and shifts atoms by up to 0.14 Å."]}}